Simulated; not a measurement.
{"formula": "Hf2Pt2GaSb", "space_group": "I-42d", "property": "Mössbauer parameters", "of": {"nucleus": "121Sb"}, "method": {"name": "r²SCAN", "program": "dft", "known_error": "In our tests its isomer shifts missed 16 measured ones by 0.5 mm/s on average, and its quadrupole couplings missed 83 measured ones of various elements, three of them Sb's, by 10% in the median."}, "notes": ["The parameters are for atoms at rest. Velocities are for the γ ray of 37.13 keV. The coupling is eQVzz, for the ground level's tabulated quadrupole moment Q of −543 mb (Stone, IAEA, INDC(NDS)-0833, 2021).", "The isomer shift is against InSb, from the density at the nucleus by a straight line that is fitted to the measured shifts of 16 sites. In our tests that line put InSb itself at +0.47 mm/s, and not at zero. How well it ranks similar crystals hasn't been tested.", "Spin–orbit coupling is left out, which can move the gradients at and beside Hf, Pt and Sb. In our tests it moved some heavy elements' by next to nothing, and Bi's in Bi₂Se₃ by over half.", "The remaining notes are on the crystal's structure and ground state.", "In an intermetallic compound, boride, carbide or silicide of a transition metal, the gap in r²SCAN can be too wide as well as too narrow.", "With spin–orbit coupling a gap in r²SCAN is usually too narrow, so it needn't be nearer the real one than the gap without."], "structure": {"cell": {"a": 6.26, "c": 12.493}, "sites": [["Hf", "8c", 0, 0, 0.2443], ["Pt", "8d", 0.245, 0.25, 0.125], ["Ga", "4a", 0, 0, 0], ["Sb", "4b", 0, 0, 0.5]], "relaxed_in": "r²SCAN", "starting_structure": "a calculated one from the Open Quantum Materials Database"}, "values": {"sites": {"Sb": {"isomer_shift_mm_per_s": 2.36, "quadrupole_coupling_mm_per_s": -0.71, "Vzz_1e21_V_per_m2": 1.63, "asymmetry": 0, "Vzz_axis": "along c"}}}, "ground_state": {"method": "r²SCAN", "program": "dft", "energy_above_hull_meV_per_atom": 0, "magnetic_order": "none"}, "notes_on_the_results": {"notes": ["By Löwdin's projections, Sb's valence shell holds 1.52 s and 3.68 p electrons, of which the p orbital along the axis of Vzz holds 1.23 electrons, and the two across it 1.23 each on average. These counts move charge from anions to cations, so they compare only between sites with like neighbours, and to about 0.03 electron. In our tests an imbalance of under 0.2 electron followed the gradient poorly. In a few test crystals an s electron was worth about −19 mm/s of shift, and a p electron +1."]}, "run_times": {"this_property": ["r²SCAN single point with electric field gradients (12 atoms, 147 k-points): 51 s on 4 vCPUs (AMD EPYC).", "r²SCAN single point (12 atoms, 147 k-points): 60 s on 4 vCPUs (AMD EPYC).", "Together these used 7.4 vCPU-minutes."]}}